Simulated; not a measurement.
{"formula": "GeO2", "space_group": "P4_2/mnm", "property": "the elastic constants, and the bulk, shear and Young's moduli", "method": {"name": "small strains, starting from the crystal as relaxed in PBE", "program": "our DFT code", "run_in": "PBE", "as_run": ["Our DFT code strained the relaxed crystal, in PBE."], "by_quantity": ["bulk modulus: PBE, Hill's mean"], "in_general": "The cell is strained slightly along each independent direction, its atoms are relaxed, and the elastic constants are read from the stresses, in the ground state's own method and magnetic order. The moduli are Hill's means for a dense polycrystal at 0 K. They say how a perfect crystal gives at first, and nothing of when it yields or breaks. Our DFT code, VASP or ABINIT gives the forces and stresses, and our own scripts fit the constants to them. Outside our DFT code they also relax the atoms, and they correct VASP's stress for its cutoff."}, "notes": ["Our DFT code strained the relaxed crystal, in PBE."], "structure": {"cell": {"a": 4.487, "c": 2.905}, "sites": [["Ge", "2a", 0, 0, 0], ["O", "4f", 0.3071, 0.3071, 0]], "relaxed_in": "PBE", "starting_structure": "a measured one from the Crystallography Open Database"}, "values": {"bulk_modulus_in_GPa": 203, "shear_modulus_in_GPa": 123, "Young's_modulus_in_GPa": 307}, "notes_on_the_results": {"notes": ["Elastic constants in GPa (atoms relaxed under strains of about 1%, x along a and y in the plane of a and b): C₁₁ = 259, C₁₂ = 141, C₁₃ = 152, C₃₃ = 502, C₄₄ = 130, C₆₆ = 224.", "A polycrystal, by Hill's mean: bulk modulus 203 GPa, shear modulus 123 GPa, Young's modulus 307 GPa, Poisson's ratio 0.25."]}, "run_times": {"this_calculation": ["Our DFT code, PBE relaxation in a fixed cell for the elastic constants, 4 runs (6 atoms, 300 k-points): from 3 s to 9 s (both of those: 3 steps) on 4 vCPUs, summing to 24 s."]}}